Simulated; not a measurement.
{"formula": "NiSi3P4", "space_group": "I-42m", "property": "surface energy and band edges", "of": {"face": "(0 0 1)", "terminations": ["half a plane of NiSi, with 2 P at 1.23 Å beneath it as cut", "half a plane of NiSi, with 2 P at 1.23 Å beneath it as cut"]}, "method": {"name": "r²SCAN on a slab, with HSE06 for the band edges that are marked so", "program": "dft", "known_error": "In our tests on ten faces, ionisation energies were on average 0.4 eV off in HSE06 and 0.8 in r²SCAN, and up to 1.1 and 1.7 too low (MgO), and seven faces' affinities 0.3 and 0.4 eV off on average, and up to 0.9 and 1.2; the surface energy is untested."}, "notes": ["The slab has no spin, so any moment that Ni would take up at the face is left out.", "The band edges are the crystal's own, and leave out the face's states in the gap, which either side may hold.", "The cut leaves half of one plane on each side, and a face that ends in a whole plane can have very different values.", "The cut breaks 7.5 Ni–P (2.15 Å) and 7.5 Si–P (2.26 Å) bonds per nm², for the two new faces together.", "The slab's two sides end in the same planes, but their atoms may lie differently, so its energy and stress are their means, and any pair of numbers has one for each.", "The slab is bare and stoichiometric. A learned potential (PET-OMat) chose its cut and starting positions, from which r²SCAN relaxed it, with its middle held. A reconstruction may have been missed."], "caution": "Some of these results are doubtful; see the notes after them.", "structure": {"cell": {"a": 5.17, "c": 10.368}, "sites": [["Ni", "2a", 0, 0, 0], ["Si", "2b", 0, 0, 0.5], ["Si", "4d", 0, 0.5, 0.25], ["P", "8i", 0.2412, 0.2412, 0.1186]], "relaxed_in": "r²SCAN", "starting_structure": "a measured one from the Crystallography Open Database", "slab": {"atoms": 64, "thickness_A": 20.7, "surface_cell": {"a": 5.17, "b": 10.34, "gamma": 90.0}}}, "values": {"mean_surface_energy_J_per_m2": 1.08, "ionisation_energy_eV": [4.62, 4.62], "electron_affinity_eV": [4.18, 4.18], "ionisation_energy_hse06_eV": [4.81, 4.81], "electron_affinity_hse06_eV": [3.9, 3.9], "empty_surface_states_below_conduction_bottom_eV": 0.32, "mean_tensile_surface_stress_averaged_over_directions_N_per_m": 1.8, "outer_atoms_move_out_from_slab_middle_A": [{"Ni": -0.7, "Si": -0.47}, {"Ni": -0.7, "Si": -0.47}]}, "ground_state": {"method": "r²SCAN", "program": "dft", "energy_above_hull_meV_per_atom": 0, "magnetic_order": "none"}, "notes_on_the_results": {"notes": ["Relaxing forms new Ni–Si bonds of 2.16 Å.", "It moves Ni atoms by up to 1.2 Å, so the values are of a face that has rearranged, and may no longer end as it was cut.", "Another cut of this face gives 1.11 J/m², as the mean of its two sides.", "The remaining notes are on the crystal's structure and ground state.", "In r²SCAN, a gap as narrow as this crystal's is often half the real one, or less."]}, "run_times": {"this_property": ["The learned potential PET-OMat, first guess at the structure, which DFT may not use (8 atoms): 15 s on 4 vCPUs (AMD EPYC).", "The learned potential PET-OMat, screening and relaxations of candidate slabs, 3 runs (at most 128 atoms): from 38 s (1 face) to 3.6 min (13 faces) on 16 vCPUs, summing to 5.7 min.", "r²SCAN relaxation in a fixed cell (48 atoms, 10 k-points, cell with vacuum, 5 steps): 98 s on 4 vCPUs (AMD EPYC).", "r²SCAN relaxation in a fixed cell, 10 runs (cell with vacuum): from 18 s (24 atoms, 16 k-points, 6 steps) to 2.2 min (72 atoms, 21 k-points, 8 steps) on 16 vCPUs (AMD EPYC), summing to 8.7 min.", "r²SCAN single point, 9 runs: from 14 s (8 atoms, 252 k-points) to 2.6 min (48 atoms, 44 k-points, cell with vacuum) on 4 vCPUs, summing to 7.5 min.", "r²SCAN single point, 14 runs (cell with vacuum): from 15 s (32 atoms, 36 k-points) to 2.0 min (72 atoms, 44 k-points) on 16 vCPUs (AMD EPYC), summing to 11 min.", "HSE06 single point with band energies (8 atoms, 147 k-points, bands at 4 k-points): 19 s on 16 vCPUs (AMD EPYC).", "r²SCAN single point with band energies (8 atoms, 147 k-points, bands at 1 k-point): 8 s on 4 vCPUs (AMD EPYC).", "r²SCAN single point with band energies (64 atoms, 18 k-points, bands at 22 k-points, cell with vacuum): 2.5 min on 16 vCPUs (AMD EPYC).", "HSE06 single point, 4 runs (cell with vacuum): from 4.8 min (24 atoms, 16 k-points) to 70 min (48 atoms, 8 k-points) on 16 vCPUs (AMD EPYC), summing to 1.8 h.", "Together these used 37 vCPU-hours.", "These runs were for 4 cuts of its faces together."]}}